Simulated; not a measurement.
{"formula": "Fr2Be3S4", "space_group": "Ibam", "property": "refractive index and optical absorption", "method": {"name": "r²SCAN by independent particles, moved to HSE06's gap, without excitons, local fields, phonons or spin–orbit coupling", "program": "dft", "known_error": "In our tests on 54 crystals with direct gaps over 1.2 eV, it missed the refractive index measured below the gap by 3% on average, while Abbe numbers were about a quarter too high, and absorption near the edge was often only half the measured."}, "notes": ["The onsets share the error of HSE06's gap. In our tests on 150 semiconductors to which it gave 1 to 4 eV, HSE06 missed the measured gap by 0.3 eV on average, and was up to about 1 eV too narrow in ionic ones.", "Coordinates of k are in the reciprocal axes of the conventional cell.", "The remaining notes are on the crystal's structure and ground state.", "Nearly all the compounds of Fr from which the hull is built are copies of like elements' compounds, so a missing competing phase is likelier than usual.", "The gap in r²SCAN is typically 20 to 30% too narrow, by our tests."], "structure": {"cell": {"a": 5.408, "b": 10.66, "c": 14.108}, "sites": [["Fr", "8j", 0.2398, 0.3772, 0], ["Be", "4a", 0, 0, 0.25], ["Be", "8g", 0, 0.2646, 0.25], ["S", "16k", 0.2228, 0.1336, 0.1715]], "relaxed_in": "r²SCAN", "starting_structure": "a guess, made by putting other elements into another crystal's structure, with its cell estimated from like compounds, by learned potentials and a fit to DFT's volumes"}, "values": {"refractive_index_at_long_wavelengths": 2.09, "electronic_permittivity": 4.38, "refractive_index_at_589_nm": 2.15, "refractive_index_at_589_nm_by_polarisation": {"along a": 2.16, "along b": 2.16, "along c": 2.13}, "birefringence_at_long_wavelengths": 0.033, "birefringence_at_589_nm": 0.034, "abbe_number": 28, "onset_of_direct_absorption_at_1_per_μm_eV": 4.6, "onset_above_band_gap_eV": 0.7, "onset_of_direct_absorption_at_10_per_μm_eV": 5.56, "direct_absorption_at_589_nm_per_μm": 0, "efficiency_of_an_ideal_solar_cell_0.5_μm_thick_by_direct_absorption_percent": 0.0}, "ground_state": {"method": "r²SCAN", "program": "dft", "energy_above_hull_meV_per_atom": 0, "magnetic_order": "none"}, "notes_on_the_results": {"notes": ["Every transition is moved up by 0.50 eV, which makes the least direct gap 3.99 eV, as in HSE06. The band gap in HSE06 is 3.90 eV, and without phonons nothing is absorbed between the two.", "The transition across r²SCAN's least direct gap, at the zone-boundary point k = (0, 0, 1), is forbidden or nearly so: its Kane energy 2|p|²/m is under 0.01 eV. The first transition at that point whose mean Kane energy is 1 eV or more lies 1.77 eV higher.", "Direct absorption that is under 1 per μm, but can still matter in a thick piece, begins at the least direct gap of 3.99 eV.", "Some polarisation reaches 1 per μm at 4.45 eV, and at 4.81 eV all of them do, a spread of 0.35 eV. By axis, it is first reached at 4.76 eV along a, 4.81 eV along b and 4.45 eV along c.", "Up to 11 eV, the mean ε₂, smoothed by 0.1 eV, has a peak of 8.6 at 7.1 eV.", "Spin–orbit coupling, which is left out, narrows the band gap by 0.08 eV, but hardly changes the least direct one."]}, "run_times": {"this_property": ["HSE06 single point with band energies (18 atoms, 24 k-points, bands at 2 k-points): 16 s on 32 vCPUs (Intel Xeon).", "r²SCAN single point with independent-particle optics, 2 runs (18 atoms, 45 k-points): 22 s (1 k-point for the optics, 35 empty bands) and 5.3 min (76 empty bands, k·p interpolation between the k-points) on 4 vCPUs (Intel Xeon).", "Together these used 31 vCPU-minutes."]}}